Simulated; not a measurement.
{"formula": "VNi12Sn3", "space_group": "P4/mmm", "property": "orbital make-up of the electronic states", "method": {"name": "r²SCAN, with Löwdin's projections of the states", "program": "our DFT code", "known_error": "In our tests on 61 crystals, our DFT code and VASP agreed within 0.05 eV on a centre and 1 point on a share nine times in ten, but another choice of orbitals often changes a share by 10 to 60% of itself, and typically moves a centre by 0.1 eV, or by 0.3 for an early metal's d and 0.7 for a metal's p."}, "notes": ["Our DFT code projects the states on free atoms' orbitals, made orthogonal by Löwdin's method, and our own script averages over energy, so counts and shares are approximate.", "A shell's centre is the mean energy of the middle 80% of its filled states, over all its element's atoms, and its marks are the means around their 10% and 90% points. Its count includes its share of the bonds, so a formally empty shell has one too.", "Energies are from the Fermi level, and states are counted down to −12 eV, or −17 for V 3d, Sn 5s and Sn 5p. A shell may have gaps between its marks, so its centre is a mean and needn't be a level. Weight in a distant band can pull a mark far out, and the centre too.", "Densities of states are of both spins, and are converged to about 5%, except beside narrow peaks and in dips. Those at the Fermi level are averaged over about 0.1 eV, so beside a steep edge they take in its tail.", "The rest of the states lies in shells that aren't named, such as most elements' outer s, or in no orbital, as between the atoms. Most metals' empty p shells aren't projected on, so their neighbours' counts and shares take in part of that weight.", "These states are calculated without spin–orbit coupling, which would split Sn 5p."], "values": {"filled_shells": {"V 3d": {"electrons_per_atom": 3.9, "centre_eV": -3.01, "lower_mark_eV": -4.8, "upper_mark_eV": -1.2}, "Ni 3d": {"electrons_per_atom": 8.9, "centre_eV": -2.1, "lower_mark_eV": -3.9, "upper_mark_eV": -0.8}, "Sn 5s": {"electrons_per_atom": 1.5, "centre_eV": -8.8, "lower_mark_eV": -10.9, "upper_mark_eV": -3.4}, "Sn 5p": {"electrons_per_atom": 3.0, "centre_eV": -4.76, "lower_mark_eV": -7.4, "upper_mark_eV": -2.1}}, "states_at_the_fermi_level_per_eV_per_atom": 0.27, "mean_states_per_eV_per_atom_in_ranges_from_the_fermi_level": {"−1.5 to 0 eV": 1.69, "−0.3 to 0 eV": 0.31, "0 to 0.3 eV": 0.7, "0 to 1.5 eV": 0.67}, "shares_at_the_fermi_level_percent": {"Ni 3d": 72, "Sn 5p": 13, "V 3d": 10, "the rest": 4}, "states_at_the_fermi_level_per_eV_per_atom_of_its_element": {"V 3d": 0.45, "Ni 3d": 0.26, "Sn 5s": 0.004, "Sn 5p": 0.2}}, "structure": {"cell": {"a": 3.655, "c": 14.507}, "sites": [["V", "1a", 0, 0, 0], ["Ni", "1c", 0.5, 0.5, 0], ["Ni", "1d", 0.5, 0.5, 0.5], ["Ni", "2h", 0.5, 0.5, 0.2424], ["Ni", "4i", 0, 0.5, 0.1127], ["Ni", "4i", 0, 0.5, 0.3716], ["Sn", "1b", 0, 0, 0.5], ["Sn", "2g", 0, 0, 0.2448]], "relaxed_in": "r²SCAN", "starting_structure": "a calculated one from the Alexandria database"}, "ground_state": {"method": "r²SCAN", "program": "our DFT code", "energy_above_hull_meV_per_atom": 5, "magnetic_order": "none"}, "notes_on_the_results": {"notes": ["Within 1.5 eV of the Fermi level the density of states, per eV and atom and averaged over about 0.1 eV, is highest (3.38) at −1.40 eV. It stays above half of that from −1.78 to −0.88 eV, which reaches beyond those 1.5 eV. Within 1.5 eV of the Fermi level it is lowest (0.24) at −0.10 eV."]}, "run_times": {"this_property": ["Our DFT code, r²SCAN single point with density of states (16 atoms, 300 k-points, 1,620-point k-mesh for the density of states): 83 s on 16 vCPUs (Intel Xeon)."]}}